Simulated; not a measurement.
{"material": "amorphous Si₇₁P₁₈Y₁₁ oxide", "nominal_atomic_percent": {"O": 67.05, "P": 5.93, "Si": 23.39, "Y": 3.62}, "how_its_cells_were_made": "The learned potential PET-MAD-S 1.6 cooled 6 melts of about 101 atoms (starting temperature 4100 to 4400 K) at 90 to 98 K/ps, with its pressure corrected to DFT's, to 45% of their starting temperature, and then to 300 K in a few ps. VASP, in r²SCAN+rVV10 without spin, then relaxed each glass's atoms and volume at 0 K. Springs kept the hot anions from pairing. So fast a quench leaves more disorder than a real glass has, and the composition may really crystallise or unmix.", "cell": "Number 4 of 6. One cell's values scatter about the glass's.", "atoms_in_the_cell": {"O": 69, "P": 6, "Si": 24, "Y": 4}, "structure": {"method": "A learned potential's quench, last relaxed in r²SCAN+rVV10 by our DFT code.", "cubic_cell_side_angstrom": 11.415, "positions_angstrom": {"O": [[9.28, 0.61, 4.43], [3.57, 6.67, 9.8], [8.41, 6.63, 8.5], [0.49, 10.03, 5.22], [4.25, 4.33, 7.99], [3.1, 2.32, 3.73], [0.97, 5.02, 4.34], [2.45, 0.37, 5.43], [2.31, 1.19, 1.49], [2.98, 9.4, 6.0], [9.35, 9.05, 3.63], [1.39, 8.14, 7.73], [1.13, 3.4, 2.41], [9.86, 1.91, 7.03], [4.22, 9.05, 8.89], [3.53, 4.96, 5.44], [0.03, 0.1, 1.17], [5.6, 2.6, 9.54], [11.13, 7.91, 2.2], [5.98, 7.12, 8.79], [7.83, 10.98, 6.72], [1.45, 8.18, 10.32], [10.76, 6.03, 7.5], [6.89, 1.04, 4.19], [3.03, 2.64, 6.4], [8.11, 11.18, 2.34], [8.78, 7.03, 2.33], [6.77, 4.79, 8.79], [2.04, 6.14, 0.47], [11.16, 3.68, 8.55], [5.95, 1.24, 0.47], [8.88, 11.39, 11.19], [10.27, 3.83, 3.6], [3.56, 3.5, 1.36], [0.88, 1.37, 8.18], [2.58, 10.07, 3.49], [5.22, 6.79, 3.87], [4.63, 10.93, 10.56], [9.21, 9.16, 1.12], [4.57, 10.82, 1.81], [1.91, 7.12, 5.43], [6.79, 6.09, 6.64], [6.22, 3.04, 6.88], [8.16, 4.72, 2.26], [3.83, 8.31, 1.98], [10.19, 1.55, 9.64], [5.7, 11.09, 8.06], [10.53, 8.13, 9.05], [1.66, 0.58, 10.65], [2.22, 10.22, 0.91], [7.95, 2.45, 10.75], [6.72, 10.09, 0.51], [1.69, 4.8, 7.2], [3.07, 11.38, 8.53], [5.49, 3.98, 3.07], [9.52, 8.22, 6.6], [7.6, 9.56, 8.87], [3.81, 7.17, 7.22], [1.08, 5.72, 9.52], [2.79, 6.2, 3.14], [7.92, 3.72, 4.72], [7.91, 6.09, 0.11], [0.62, 10.31, 8.96], [8.51, 2.16, 2.6], [5.97, 3.85, 0.41], [7.78, 0.71, 8.86], [0.81, 2.42, 4.92], [10.22, 5.41, 1.05], [4.74, 5.9, 1.4]], "P": [[9.68, 8.32, 2.36], [7.27, 10.78, 8.14], [8.16, 0.86, 3.41], [1.42, 0.14, 0.72], [7.01, 6.17, 8.11], [8.76, 5.8, 1.25]], "Si": [[0.43, 5.07, 8.21], [4.43, 10.63, 9.0], [2.58, 2.6, 2.22], [4.27, 6.87, 2.6], [5.46, 11.12, 0.5], [4.4, 7.48, 8.7], [4.99, 4.31, 1.61], [8.73, 1.17, 10.14], [8.68, 3.63, 3.32], [0.39, 3.56, 3.88], [0.62, 8.7, 9.04], [10.84, 2.13, 8.26], [3.12, 4.17, 6.86], [5.71, 3.61, 8.28], [9.79, 7.31, 7.85], [3.31, 9.83, 2.09], [8.25, 10.44, 0.89], [1.56, 0.2, 9.06], [2.04, 10.29, 5.0], [2.37, 1.9, 5.13], [2.37, 5.82, 4.65], [6.35, 2.55, 11.0], [2.06, 6.66, 10.4], [2.54, 8.0, 6.63]], "Y": [[7.9, 1.83, 6.14], [9.81, 10.01, 5.51], [5.98, 4.99, 4.85], [0.68, 5.96, 1.94]]}}, "density": {"method": "The volume that VASP's r²SCAN+rVV10 gave after the learned potential's quench.", "known_error": "It was 4% from the measured density (root mean square) in 45 oxide glasses and dense films.", "g_per_cm3": 2.59}, "thermal_conductivity": {"method": "Calculated by the harmonic theory of Allen and Feldman, in r²SCAN+rVV10 without spin, by our plane-wave PAW DFT code. That relaxed the cell's atoms again at its volume, to 0.003 eV/Å, and found its force constants by perturbation theory, at 500 eV and Γ. They were interpolated to 4×4×4 wavevectors, with the long-ranged forces of the Born charges. A mode's diffusivity sums its couplings to the others by the heat flux, and we gave that sum's delta function a Gaussian's standard deviation of 1.4 meV, which is four spacings of the lower half of the modes. The modes have Bose–Einstein statistics, and the structure is frozen at every temperature. Anharmonicity, the long free paths of sound waves, any electrons' heat and a film's interfaces are left out.", "known_error": "It usually reads low, and it failed its check on films. For about 55 bulk oxide glasses at room temperature, it gave a median 0.8 of the measured value, and 0.65 to 1.1 for eight in ten. About a quarter of those were measured as diffusivities, which we multiplied by our own heat capacities. For 19 oxide and nitride films the median was 0.8 too, but that range was 0.5 to 1.6, and it predicted the changes between one laboratory's films no better than assuming none. In–Zn and In–Ga–Zn oxides read 0.45 to 0.75, and no oxide of Hf or Zr could be checked. Other temperatures are nearly unchecked, and the cold values can be much lower still, as Si₃N₄'s was at 100 K.", "at_300_k_w_per_m_k": 0.763, "along_x_y_and_z_at_300_k_w_per_m_k": [0.706, 0.938, 0.646], "by_temperature_w_per_m_k": {"100 K": 0.403, "150 K": 0.542, "200 K": 0.639, "250 K": 0.709, "300 K": 0.763, "400 K": 0.84, "500 K": 0.89, "600 K": 0.923}}, "dielectric_response": {"method": "Perturbation theory in r²SCAN+rVV10 by our DFT code, on a shifted 2×2×2 mesh, with the ions' part from the harmonic modes at Γ. One soft mode can dominate that part in a cell.", "known_error": "These weren't themselves checked against measurements. In 356 oxide cells both constants were a median 2% above those of a method in VASP, whose static constant erred by about 25% against measured oxides. That one was 1.6 to 1.8 times too high for five of nine films with much La or Zr, and only 0.4 to 0.6 of the four highest measured constants, those of Nb₂O₅, SrTa₂O₆, LaLuO₃ and a bismuth borate.", "electronic_dielectric_constant": 2.33, "static_dielectric_constant": 5.01, "mean_born_charges_e": {"O": -1.65, "P": 3.48, "Si": 3.28, "Y": 3.52}}, "run_times": ["r²SCAN+rVV10 relaxation, perturbation theory with a field and Allen–Feldman sums in our DFT code (103 atoms): 464 s on 16 vCPUs (AMD EPYC)."]}